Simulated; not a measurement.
{"formula": "KBi3O4Cl2", "space_group": "Amm2", "property": "spin–orbit splittings at the band edges", "method": {"name": "r²SCAN with spin–orbit coupling", "program": "dft", "known_error": "In our tests on 11 semiconductors with no atom heavier than tellurium, r²SCAN's split-off energies were typically 5% under the measured ones (in Carrier and Wei, arXiv:cond-mat/0403409), while its gaps are usually too narrow, and its spin splittings have had only one test against measurement (Sakano et al., arXiv:1205.3005)."}, "notes": ["The bands, and so the gap, were made self-consistent with spin–orbit coupling, with no atom moved.", "Coordinates of k are in the reciprocal axes of the conventional cell.", "The remaining notes are on the crystal's structure and ground state.", "With spin–orbit coupling a gap in r²SCAN is usually too narrow, so it needn't be nearer the real one than the gap without."], "structure": {"cell": {"a": 5.561, "b": 5.552, "c": 12.744}, "sites": [["K", "2a", 0, 0, 0], ["Bi", "2a", 0, 0, 0.2806], ["Bi", "2b", 0.5, 0, 0.4537], ["Bi", "2b", 0.5, 0, 0.7787], ["O", "8f", 0.2607, 0.2393, 0.3641], ["Cl", "2a", 0, 0, 0.633], ["Cl", "2b", 0.5, 0, 0.1209]], "relaxed_in": "r²SCAN", "starting_structure": "a calculated one, made by putting other elements into a structure from the Materials Project or the Crystallography Open Database and relaxing it with the learned potential PET-OMat"}, "values": {"r²SCAN_gap_without_the_coupling_eV": 2.98, "r²SCAN_gap_with_the_coupling_eV": 2.58, "valence_top_at": "near k = (0.4, 0.35, 0.99)", "conduction_bottom_at": "near k = (0.08, 0, 1)", "valence_spin_splitting_meV": 23, "conduction_spin_splitting_meV": 280, "conduction_spin_splitting_coefficient_α_eV_Å": 1.5}, "ground_state": {"method": "r²SCAN", "program": "dft", "energy_above_hull_meV_per_atom": 9, "magnetic_order": "none"}, "notes_on_the_results": {"notes": ["Without the coupling, neither edge is a threefold level that lies clear of the other bands, so no split-off energy is given.", "Spins at the valence edge: the band's two branches lie 23 meV apart. The edge is a valley away from the k-points at which time reversal makes them meet, so it has no linear coefficient. Of such points the band comes nearest to the edge at the zone-boundary point k = (0.5, 0.5, 0.5), 93 meV lower, near which its branches part by 2αk, with α of 0.10 eV Å roughly along [0 1 0], 0.07 along [1 0 0], and next to nothing at right angles to both.", "Spins at the conduction edge: the band's two branches lie 279 meV apart. The edge lies 0.094 Å⁻¹ from the zone-boundary point k = (0, 0, 1), where time reversal makes them meet, and 64 meV lower than the band there. Near that point they part by 2αk, with a linear coefficient α of 1.51 eV Å along [1 0 0], 1.41 along [0 1 0], and next to nothing at right angles to both. The spins circle round the point at right angles to k, in Rashba's pattern. Their component along any one axis makes up at most 56% of their squared length, with each direction of k weighted by its splitting squared. Rashba's pattern makes up 100% of the spins' squared length, with the same weights.", "The remaining notes are on the crystal's structure and ground state.", "The crystal lies 9 meV per atom above another structure of this formula, one built by analogy with a form of LiBi₃O₄Cl₂, in space group Cmcm.", "Without spin–orbit coupling, a wide gap in r²SCAN of an oxide of Bi is typically within about 10% of the measured edge of absorption."]}, "run_times": {"this_property": ["r²SCAN+SOC single point with band energies (10 atoms, 48 k-points, with a search for the band edges over many further k-points): 29 s on 16 vCPUs (Intel Xeon)."]}}